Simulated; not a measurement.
{"material": "amorphous SiO₂/largely crystalline HfO₂ with an oxide layer of 50% Ac and 50% Tl, at 3.6×10¹⁴ cations/cm²", "family": "thinner and thicker dipole layers between amorphous silica and largely crystalline hafnia", "design": {"dopant": "Ac", "codopant": "Tl", "share": 50, "cations": 4}, "added_cations_1e14_per_cm2": {"Ac": 1.81, "Tl": 1.81}, "method": "Learned potentials made this structure. NEP89 quenched the two films, and PET-MAD relaxed them, and then, with every mass set to 25 u, melted the middle of the stack at 5000 K, held it at 3200 K for 4.5 ps, cooled it to 1400 K in 9 ps and then to 100 K, and relaxed it. r²SCAN at 500 eV (PAW, Γ point, dipole correction) then relaxed it for up to 12 steps, towards 0.12 eV/Å. Atoms tagged 0 stayed where the potentials put them, and those tagged 2 moved as one body. The undoped stacks' and crystalline oxides' values were calculated beforehand in the DFT code, with the same PAW files. A threshold shift is the vacuum step of a blank, which is the same stack with a layer of HfO₂, less this stack's. The blank's layer has as many cations as this one. What HSE06 adds to the blank is taken from a blank with eight. No cell was tested for whether bonds still join the silica to the hafnia.", "check_against_measurements": "At this dose the method failed its check. With La, Al and Y, mean shifts from the blank were 0.165 V off, where predicting no shift gives 0.166, though the three came out in the measured order. From the stack with no layer, which wasn't the check's zero, they were 0.05 V off. The measured values were interpolated or scaled from other doses, and the other elements and quantities are unchecked at this one. No measured shift was compared for Ac. No measured shift was compared for Tl.", "limits": "There is no silicon channel, gate metal or fixed charge, and the layer was put at the interface by hand. The potentials have no explicit long-range electrostatics. PET-MAD's energies favour large dipoles more than r²SCAN's do, so it probably exaggerates differences between layers. The slab's free faces can set its gap. The melt's height is fixed by an assumed volume for each oxide, which the added thickness mostly repeats.", "note": "This is one small glass. Its step scatters from glass to glass by 0.6 to 1.2 V, depending on the layer, so only the mean of many is a prediction. A state's shares are as the DFT code divides it among the atoms, and another division would give other shares.", "zero_of_the_shifts": "The blank only adds HfO₂ to HfO₂, which should shift nothing, yet its vacuum step lies 0.21 ± 0.05 V from that of the stack with no layer, for an unknown cause. So the zero of these shifts is unsure by about that much, and those from the blank were mostly more negative than the measured ones.", "threshold_shift_of_all_cells_V": {"mean": -0.551, "standard_error": 0.073, "cells": 127, "mean_from_the_stack_with_no_layer": -0.332}, "r2SCAN": {"vacuum_step_hafnia_less_silica_eV": -1.703, "slab_gap_eV": 3.846, "highest_filled_state_shares": {"O": 0.66, "Si": 0.0, "Hf": 0.03, "Tl": 0.28, "Ac": 0.02}, "lowest_empty_state_shares": {"O": 0.48, "Si": 0.0, "Hf": 0.5, "Tl": 0.0, "Ac": 0.02}, "threshold_shift_V": 0.332, "largest_force_left_eV_per_angstrom": 0.104, "dopants": {"Ac": {"effective_coordination_number": 4.95, "oxygen_bond_angstrom": 2.496, "share_of_its_oxygens_on_Si": 0.33, "share_of_its_oxygens_on_Hf": 0.78}, "Tl": {"effective_coordination_number": 3.2, "oxygen_bond_angstrom": 2.606, "share_of_its_oxygens_on_Si": 0.14, "share_of_its_oxygens_on_Hf": 0.86}}, "Si_O_Si_bridges": 45, "oxygens_on_one_Si": 7, "O_O_bonds": 0}, "structure_from_the_learned_potentials": {"cell_angstrom": [10.5, 10.5, 28.0], "elements": "O O O O O O O O O Si O O Si Si O Si Si Si O O O O O O O Si O O O O O Si O O O O O O O O O O Si Si Si O Si O O O Si O O O Si Si O O Si Si Si O Si O Si Si O O Si O Si Si O Hf O O O O O O O Hf Hf O O O Hf Hf O Hf O O O Hf Hf O Hf O O O Hf O O O O O O Hf O O O O Hf O O Hf O Hf Hf O O O O Hf O Hf O O O O O Hf O Hf Hf O Hf Hf O Hf O Hf O O O O O Tl Tl Ac O Ac", "tags": "10010001001010111010110111011000110111100011001000000010111011111011000022212112122111212112221111111212121121222111112212211211122222122122212211111111", "positions_angstrom": [[2.938, 2.858, 9.995], [7.977, 2.748, 6.846], [0.426, 9.484, 7.428], [2.177, 6.96, 11.818], [2.584, 2.646, 5.718], [4.185, 0.449, 6.179], [9.515, 9.741, 5.241], [1.597, 5.559, 9.856], [2.039, 4.202, 7.745], [7.746, 1.691, 8.041], [0.787, 9.277, 11.592], [6.371, 1.012, 7.584], [2.45, 1.436, 9.437], [0.568, 9.525, 5.802], [5.549, 2.426, 14.665], [5.345, 5.115, 9.65], [1.563, 5.422, 11.51], [9.56, 9.828, 8.216], [8.762, 0.149, 11.509], [1.297, 8.131, 5.304], [8.618, 6.173, 10.059], [3.717, 0.476, 9.765], [8.597, 4.931, 5.604], [8.954, 8.058, 11.892], [7.486, 1.871, 9.654], [3.88, 3.343, 11.2], [0.085, 3.268, 6.216], [7.843, 5.761, 12.493], [5.735, 6.202, 10.811], [8.351, 9.051, 7.46], [9.152, 0.88, 8.046], [5.559, 10.349, 6.837], [4.285, 2.242, 12.345], [10.454, 5.859, 12.013], [2.138, 6.81, 7.48], [1.026, 1.344, 10.255], [9.673, 9.157, 9.635], [6.993, 1.981, 12.276], [3.203, 4.677, 11.861], [9.245, 4.48, 8.188], [2.243, 1.184, 7.871], [7.773, 6.522, 7.555], [9.022, 6.439, 11.602], [2.223, 8.481, 11.401], [9.147, 3.828, 6.68], [1.614, 5.299, 5.421], [5.646, 1.79, 13.175], [8.038, 7.598, 5.219], [1.598, 0.23, 5.469], [6.657, 4.666, 8.815], [1.607, 3.85, 6.226], [4.051, 5.562, 8.738], [10.165, 6.702, 6.584], [6.602, 9.758, 5.698], [8.099, 1.631, 11.132], [1.216, 6.734, 6.145], [1.04, 3.764, 11.762], [3.157, 9.257, 12.532], [4.363, 9.506, 9.496], [2.69, 1.112, 6.301], [6.215, 5.964, 12.396], [5.52, 9.312, 10.62], [9.688, 9.326, 11.214], [3.056, 8.579, 9.958], [0.424, 2.3, 11.469], [8.066, 5.465, 8.736], [5.215, 3.718, 10.44], [9.35, 2.642, 11.219], [8.619, 6.443, 6.183], [5.19, 9.317, 8.069], [2.451, 5.576, 8.493], [8.099, 9.102, 5.848], [5.539, 3.921, 20.964], [4.07, 7.421, 22.351], [2.774, 2.174, 22.726], [6.943, 3.926, 16.929], [5.216, 9.171, 22.777], [9.352, 2.484, 18.48], [7.221, 0.891, 16.838], [8.069, 3.922, 20.774], [5.488, 4.752, 13.107], [6.656, 5.671, 21.255], [1.405, 2.174, 21.252], [1.947, 2.103, 19.07], [1.976, 7.688, 16.901], [4.059, 5.822, 18.519], [1.406, 9.173, 21.249], [3.089, 0.116, 18.63], [10.467, 2.171, 22.778], [0.505, 1.861, 17.457], [9.822, 0.039, 17.887], [2.775, 9.176, 22.724], [2.773, 5.677, 22.725], [4.069, 0.421, 22.354], [7.74, 7.504, 18.519], [0.565, 1.562, 12.889], [7.879, 3.74, 18.688], [4.108, 8.906, 18.505], [0.021, 1.82, 15.569], [4.424, 5.563, 15.578], [5.13, 9.057, 12.486], [2.82, 7.423, 20.767], [1.555, 9.142, 19.122], [5.214, 5.67, 22.777], [1.309, 3.712, 17.107], [8.024, 5.674, 22.731], [7.103, 9.304, 19.068], [3.657, 4.527, 14.072], [0.289, 3.924, 20.965], [4.404, 0.83, 17.315], [0.29, 7.423, 20.964], [10.468, 9.173, 22.777], [9.32, 7.422, 22.357], [6.751, 2.192, 19.116], [0.306, 9.422, 15.193], [5.455, 5.404, 17.17], [1.812, 0.253, 17.047], [8.069, 0.537, 18.575], [4.068, 3.92, 22.355], [8.07, 0.423, 20.772], [9.413, 7.729, 17.63], [8.026, 2.174, 22.732], [8.071, 7.422, 20.773], [0.451, 8.94, 17.074], [1.588, 5.679, 19.17], [6.657, 2.173, 21.257], [7.081, 5.607, 19.078], [6.438, 7.189, 17.062], [4.413, 3.525, 17.572], [2.819, 0.423, 20.768], [5.541, 0.423, 20.965], [9.322, 0.421, 22.355], [0.291, 0.423, 20.961], [1.405, 5.674, 21.251], [2.768, 7.381, 18.657], [5.216, 2.172, 22.781], [6.657, 9.172, 21.254], [2.664, 4.059, 18.538], [5.543, 7.422, 20.964], [9.319, 3.922, 22.358], [8.025, 9.175, 22.73], [5.667, 2.156, 16.657], [2.817, 3.923, 20.77], [10.467, 5.673, 22.779], [2.608, 2.89, 14.552], [1.959, 5.443, 13.969], [5.554, 0.186, 13.45], [8.654, 0.077, 14.68], [4.826, 8.766, 16.086], [0.403, 3.878, 14.398], [5.868, 7.389, 13.12], [1.958, 0.456, 14.425]]}, "structure_after_r2SCAN": {"cell_angstrom": [10.5, 10.5, 28.0], "elements": "O O O O O O O O O Si O O Si Si O Si Si Si O O O O O O O Si O O O O O Si O O O O O O O O O O Si Si Si O Si O O O Si O O O Si Si O O Si Si Si O Si O Si Si O O Si O Si Si O Hf O O O O O O O Hf Hf O O O Hf Hf O Hf O O O Hf Hf O Hf O O O Hf O O O O O O Hf O O O O Hf O O Hf O Hf Hf O O O O Hf O Hf O O O O O Hf O Hf Hf O Hf Hf O Hf O Hf O O O O O Tl Tl Ac O Ac", "tags": "10010001001010111010110111011000110111100011001000000010111011111011000022212112122111212112221111111212121121222111112212211211122222122122212211111111", "positions_angstrom": [[2.967, 2.85, 9.977], [7.977, 2.748, 6.846], [0.426, 9.484, 7.428], [2.191, 6.961, 11.827], [2.584, 2.646, 5.718], [4.185, 0.449, 6.179], [9.515, 9.741, 5.241], [1.615, 5.559, 9.865], [2.039, 4.202, 7.745], [7.746, 1.691, 8.041], [0.82, 9.285, 11.578], [6.371, 1.012, 7.584], [2.462, 1.43, 9.437], [0.568, 9.525, 5.802], [5.614, 2.422, 14.669], [5.346, 5.113, 9.65], [1.597, 5.413, 11.533], [9.56, 9.828, 8.216], [8.786, 0.156, 11.498], [1.297, 8.131, 5.304], [8.625, 6.181, 10.049], [3.725, 0.465, 9.765], [8.597, 4.931, 5.604], [8.996, 8.058, 11.884], [7.49, 1.868, 9.655], [3.903, 3.343, 11.178], [0.085, 3.268, 6.216], [7.869, 5.773, 12.484], [5.744, 6.195, 10.814], [8.351, 9.051, 7.46], [9.152, 0.88, 8.046], [5.559, 10.349, 6.837], [4.313, 2.274, 12.36], [10.471, 5.84, 11.989], [2.138, 6.81, 7.48], [1.048, 1.345, 10.268], [9.689, 9.157, 9.63], [7.03, 1.992, 12.28], [3.245, 4.688, 11.819], [9.245, 4.48, 8.188], [2.243, 1.184, 7.871], [7.773, 6.522, 7.555], [9.048, 6.44, 11.586], [2.247, 8.474, 11.401], [9.147, 3.828, 6.68], [1.614, 5.299, 5.421], [5.681, 1.801, 13.17], [8.038, 7.598, 5.219], [1.598, 0.23, 5.469], [6.657, 4.666, 8.815], [1.607, 3.85, 6.226], [4.051, 5.562, 8.738], [10.165, 6.702, 6.584], [6.602, 9.758, 5.698], [8.128, 1.639, 11.124], [1.216, 6.734, 6.145], [1.088, 3.752, 11.767], [3.2, 9.241, 12.526], [4.378, 9.499, 9.499], [2.69, 1.112, 6.301], [6.241, 5.956, 12.39], [5.538, 9.313, 10.62], [9.72, 9.332, 11.207], [3.081, 8.562, 9.958], [0.44, 2.309, 11.476], [8.066, 5.465, 8.736], [5.243, 3.705, 10.425], [9.372, 2.658, 11.192], [8.619, 6.443, 6.183], [5.19, 9.317, 8.069], [2.451, 5.576, 8.493], [8.099, 9.102, 5.848], [5.585, 3.935, 20.974], [4.116, 7.436, 22.361], [2.82, 2.189, 22.736], [6.975, 3.927, 16.939], [5.262, 9.185, 22.787], [9.373, 2.497, 18.474], [7.23, 0.888, 16.857], [8.115, 3.937, 20.784], [5.536, 4.728, 13.098], [6.702, 5.685, 21.265], [1.451, 2.188, 21.261], [1.971, 2.109, 19.082], [1.956, 7.672, 16.902], [4.049, 5.853, 18.46], [1.452, 9.187, 21.259], [3.098, 0.132, 18.62], [10.513, 2.185, 22.788], [0.53, 1.861, 17.453], [9.849, 0.052, 17.906], [2.821, 9.19, 22.734], [2.819, 5.691, 22.735], [4.115, 0.435, 22.364], [7.753, 7.508, 18.524], [0.531, 1.567, 12.899], [7.913, 3.76, 18.695], [4.108, 8.918, 18.495], [0.026, 1.828, 15.583], [4.449, 5.52, 15.563], [5.168, 9.053, 12.481], [2.865, 7.437, 20.777], [1.57, 9.157, 19.134], [5.26, 5.685, 22.787], [1.337, 3.723, 17.125], [8.07, 5.688, 22.74], [7.146, 9.314, 19.08], [3.687, 4.491, 14.034], [0.335, 3.938, 20.975], [4.416, 0.849, 17.311], [0.336, 7.438, 20.974], [10.514, 9.187, 22.787], [9.366, 7.437, 22.367], [6.791, 2.212, 19.134], [0.266, 9.426, 15.203], [5.474, 5.405, 17.151], [1.827, 0.25, 17.039], [8.095, 0.553, 18.581], [4.114, 3.935, 22.365], [8.116, 0.437, 20.782], [9.42, 7.705, 17.632], [8.072, 2.189, 22.742], [8.117, 7.436, 20.782], [0.444, 8.943, 17.062], [1.603, 5.688, 19.188], [6.703, 2.187, 21.267], [7.087, 5.618, 19.098], [6.466, 7.189, 17.06], [4.464, 3.529, 17.62], [2.865, 0.437, 20.778], [5.587, 0.437, 20.975], [9.368, 0.436, 22.365], [0.337, 0.437, 20.971], [1.451, 5.689, 21.261], [2.763, 7.397, 18.65], [5.262, 2.186, 22.791], [6.703, 9.187, 21.264], [2.691, 4.069, 18.529], [5.589, 7.436, 20.974], [9.365, 3.936, 22.368], [8.071, 9.189, 22.74], [5.696, 2.157, 16.661], [2.863, 3.937, 20.78], [10.513, 5.687, 22.789], [2.63, 2.889, 14.567], [2.005, 5.424, 13.872], [5.545, 0.197, 13.433], [8.728, 0.157, 14.624], [4.883, 8.785, 16.098], [0.389, 3.929, 14.407], [5.879, 7.374, 13.127], [1.989, 0.466, 14.394]]}, "run_times": ["melt and quench of 2 cells with the learned potential PET-MAD, 64 runs (152 atoms): 2,760 to 8,044 s each on 4 vCPUs (AMD EPYC).", "r²SCAN relaxation, 127 runs (152 atoms): 263 to 1,882 s each on 16 vCPUs (AMD EPYC, Intel Xeon).", "HSE06 single point, 4 runs (152 atoms): 665 to 1,235 s each on 16 vCPUs (AMD EPYC, Intel Xeon)."]}